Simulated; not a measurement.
{"formula": "C14H24Cl12MnN8Nb6", "space_group": "Fm-3m", "property": "Bader charges", "method": {"name": "r²SCAN+rVV10, with Bader's analysis of the density", "program": "our DFT code", "known_error": "In our tests on over 100 crystals, our DFT code's and VASP's mean charges of an element differed by 0.01 e in the median, and by about 0.3 e at most, in perchlorates, where our DFT code's match a calculation with all the electrons."}, "notes": ["Sites are numbered by element in the order of the structure's list, and are given only where an element's atoms differ by 0.05 e or more.", "A Bader charge is not an oxidation state: in a salt it's usually smaller, and in an alloy it also counts how the atoms share the space.", "Our own script averages the atoms' charges, and gives any maximum of the density on a bond between two like atoms of a non-metal or metalloid to those atoms.", "The remaining notes are on the crystal's structure and ground state.", "Without a U, the gap in r²SCAN+rVV10 of a compound with moments on an open d shell can be several times too narrow.", "r²SCAN+rVV10 can choose the wrong magnetic order, or give one to a crystal that really has none."], "caution": "The crystal's structure or ground state is in some doubt; see the notes after the results.", "values": {"mean_charges_e": {"Mn": 1.62, "Nb": 1.39, "C": 0.45, "N": -1.35, "H": 0.08, "Cl": -0.62}, "charges_of_unlike_sites_e": {"C1": 0.73, "C2": 0.24, "N1": -1.05, "N2": -1.45}, "mean_basin_volumes_Å3": {"Mn": 10.0, "Nb": 13.6, "C": 10.7, "N": 18.7, "H": 6.0, "Cl": 27.3}}, "structure": {"cell": {"a": 15.365}, "sites": [["Mn", "4a", 0, 0, 0], ["Nb", "24e", 0.3654, 0, 0], ["C", "24e", 0.219, 0, 0], ["C", "32f", 0.1938, 0.1938, 0.1938], ["N", "8c", 0.25, 0.25, 0.25], ["N", "24e", 0.1435, 0, 0], ["H", "96k", 0.1533, 0.1533, 0.2355], ["Cl", "48i", 0.5, 0.1593, 0.1593]], "relaxed_in": "r²SCAN+rVV10", "starting_structure": "a measured one from the Crystallography Open Database"}, "ground_state": {"method": "r²SCAN+rVV10", "program": "our DFT code", "energy_above_hull_meV_per_atom": 258, "magnetic_order": "ferromagnetic", "kind_of_order_is_decided_in_this_method": false}, "notes_on_the_results": {"notes": ["The basins leave out 5% of the cell, where the density is under 0.001 electrons per bohr³.", "The remaining notes are on the crystal's structure and ground state.", "The magnetic order is undecided, since the lowest states are too close to rank with confidence. The spins lie 10.9 Å or more apart and hardly couple, so they would be paramagnetic at all but the lowest temperatures."]}, "run_times": {"this_property": ["Our DFT code, r²SCAN+rVV10 single point with Bader charges (65 atoms, 4×4×4 k-mesh, spin-polarised): 85 s on 16 vCPUs (AMD EPYC)."]}}